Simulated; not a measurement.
{"title": "On amorphous Al₂O₃ with 7.2 F per nm², SiHCl(CH₃)₂ hands one Cl to one Al atom, and leaves with one of the surface's halogen atoms", "sort": "barrier of a ligand exchange", "process": "A model of a step in thermal atomic layer etching. Materials and reagents are varied systematically, so this pair needn't be a known or workable etch.", "equation": "F* + SiHCl(CH₃)₂ → Cl* + SiHF(CH₃)₂", "notation": "A star marks what is bound to the surface. Each gas is the one written molecule, though some would condense or form dimers, as those of Al and Ga do strongly.", "surface": "amorphous Al₂O₃ with 7.2 F per nm². The reacting atom is one of the top Al atoms, chosen for its bonds to F. It starts with 2 O and 2 F as neighbours, of which 1 F is terminal. Only paths that hand the ligand to that atom were searched.", "series": [{"series": "On fluorides and fluorinated surfaces, SiHCl(CH₃)₂ hands one Cl to a metal atom, and leaves with one of the surface's halogen atoms", "what_changes": "the surface", "here": "amorphous Al₂O₃ with 7.2 F per nm²"}, {"series": "On surfaces of Al₂O₃ that end in a halide, SiHCl(CH₃)₂ hands one Cl to a metal atom, and leaves with one of the surface's halogen atoms", "what_changes": "the face or the site", "here": "amorphous Al₂O₃ with 7.2 F per nm²"}, {"series": "On amorphous Al₂O₃ with 7.2 F per nm², a reagent hands one Cl to one Al atom, and leaves with one of the surface's halogen atoms", "what_changes": "the reagent", "here": "SiHCl(CH₃)₂"}, {"series": "On amorphous Al₂O₃ with 7.2 F per nm², a compound of Si hands one Cl to one Al atom, and leaves with one of the surface's halogen atoms", "what_changes": "the ligands that stay", "here": "SiHCl(CH₃)₂"}], "method": {"slab": "The slab was cut from a glass that the learned potential PET-MAD-S 1.6 quenched from the melt, and that r²SCAN+rVV10 relaxed to zero stress. Its lower part is held, and carries three split water molecules. That potential placed the water, and annealed the slab, and r²SCAN+rVV10 then chose among several forms. The top's F atoms took the places of the hydroxyls from four split water molecules. A search with that potential then led to a lower form of its top, which DFT confirmed and relaxed. For this record DFT relaxed all but the 52 held atoms of the slab's 103 (Al₃₆H₆O₅₃F₈), in a periodic cell of 10.36 by 10.70 Å at 90° (1.11 nm²) that is 27.5 Å high.", "dft": "Plane-wave PAW DFT, with a cutoff of 570 eV (around which the plane waves fade out), the Γ point alone, Gaussian smearing of 0.02 eV and a dipole correction. Each gas is one molecule in a box, at the same cutoff. Structures were converged on r²SCAN+rVV10's own forces, to 0.03 eV/Å unless a doubt says otherwise, by our optimiser, in which a learned potential only chooses the next point. Each energy is then a single point with a search for lower electronic states, magnetic ones included. The values in HSE06-D3(BJ), rev-vdW-DF2, RPBE and ωB97M-V are such single points on r²SCAN+rVV10's structures, and not those methods' own minima or saddles. RPBE has no dispersion term, so can put a state that dispersion binds, as it does a large adsorbed molecule, far too high.", "search": "Paths were searched with the potential PET-MAD (PET-MAD-S 1.6, learned from r²SCAN without spin), with D3(BJ) added. From 13 choices of reacting atoms it relaxed 224 poses with the bonds half made, tried to climb from 35 of them to saddles, and drove the bonds from 20 other starts, and found 20 paths, repeats included. The choices were of these sorts: Si goes to a terminal F of the same Al atom; Si goes to a terminal F that isn't bonded to that Al atom; Si goes to a bridging F of the same Al atom; Si goes to a bridging F that isn't bonded to that Al atom. 3 of the lowest paths were then tried in DFT. The record gives one that runs downhill from the gas if there is one, and otherwise the lowest, preferring those without side reactions. Each saddle has a negative curvature in DFT, and was followed down on both sides. A lower path, or another reaction altogether, may exist. Any barrier between the gas and the path's start wasn't searched for in DFT. Where a path's products lie above its saddle, it was ranked mostly by their energy in the potential. The potential also searched for deeper bound states, from about 30 starts in which the ligand had already passed.", "zero_point_terms": "They are harmonic, from the vibrations of 16 atoms at and around the reacting bonds, with all the others held.", "warnings": "The optimiser's points go through the program's interface for dynamics, which can warn of a trajectory's energy whenever the search jumps to an unrelated structure. A real change of electronic state at a given structure shows against its single point, and is then listed as a doubt."}, "known_errors": ["This sort missed our check against the temperatures at which chlorosilanes begin to exchange Cl for F on fluoride powders, which tests only an order. Over 14 cases, the path's highest point over the free reagent in r²SCAN+rVV10 put 16 of 22 like pairs (73%) in the measured order, where the mark was 75% and chance gives 50%. No other reagent or sort of surface was tested. Si(CH₃)₄, which doesn't react, lay above SiCl₄ on 5 of the 5 fluorides that have both values, where the mark was 5 of 6. No single step's measured barrier was found.", "A search with twice the effort and another seed led DFT to a highest saddle or a product over 0.1 eV lower in 8 of 28 repeated cases (by up to 1.19 eV), and to another sort of outcome in 3. On bare oxides alone, it found a lower one in 4 of 7. A finer k-mesh changed 14 cases' energies by 0.003 eV on average (0.4% of their mean size), and by at most 0.01.", "Molecules and crystals passed our check of the changes between like cases, against measured or tabulated enthalpies, which include the vibrations that these energies lack. r²SCAN+rVV10's mean errors, with their shares of the enthalpies' mean size, were 0.17 eV (5%) for 19 sublimations of halides, 0.10 eV (9%) for 13 gaseous dimers and adducts, 0.31 eV (33%) for 9 gas reactions that each exchange two to four F for Cl (half of it from InF₃ alone) and 0.33 eV (35%) for 4 reactions that form gaseous acetylacetonates. In the first two groups its values mostly lie above the enthalpies. On r²SCAN+rVV10's structures the four shares were 4, 8, 50 and 52% in HSE06-D3(BJ); 11, 10, 39 and 46% in rev-vdW-DF2; 43, 42, 41 and 53% in RPBE; 4, 5, 35 and 24% in ωB97M-V.", "Energies are electronic ones, extrapolated to no smearing, with no zero-point, thermal or entropy terms and no spin–orbit coupling. They hold for this slab and coverage, and the slab's size wasn't varied for this case."], "doubts": ["This is one patch of 1.1 nm² of one glass, whose sites differ from each other and from other patches'.", "Some of these results are doubtful; see the notes after them."], "reacting_bonds": {"site_and_mechanism": "Si goes to a terminal F of the same Al atom", "bonds_to_form": ["Cl106–Al84", "Si104–F101"], "bonds_to_break": ["Si104–Cl106"], "bonds_free_to_break_or_stay": ["F101–Al84"]}, "outcome": "One saddle was found on the path. Off this path, a larger rise is the leaving molecule's desorption (with any later settling of the surface), after the exchange, from the most strongly bound state that a separate search found.", "values": [{"quantity": "barrier", "definition": "The energy of the saddle less that of the adsorbed complex. The path itself starts 0.38 eV above the latter, and no barrier between those two was calculated.", "eV": {"r²SCAN+rVV10": 0.93, "HSE06-D3(BJ)": 0.98, "rev-vdW-DF2": 0.91, "RPBE": 0.85, "ωB97M-V": 0.99}, "agreement": "The slab's 4 methods with dispersion span 0.08 eV, or 9% of r²SCAN+rVV10's value.", "zero_point_term_to_add_eV": {"r²SCAN+rVV10": -0.03}}, {"quantity": "saddle's energy from the gas", "definition": "The energy of the saddle less that of the reactants apart. It's negative where the saddle lies below the gas's level.", "eV": {"r²SCAN+rVV10": 0.05, "HSE06-D3(BJ)": 0.03, "rev-vdW-DF2": 0.14, "RPBE": 0.79, "ωB97M-V": 0.07}, "agreement": "The slab's 4 methods with dispersion agree on the sign, and span 0.11 eV. RPBE, without dispersion, has the same sign as r²SCAN+rVV10.", "zero_point_term_to_add_eV": {"r²SCAN+rVV10": 0.03}}, {"quantity": "reverse barrier", "definition": "The energy of the saddle less that of the path's end.", "eV": {"r²SCAN+rVV10": 0.62, "HSE06-D3(BJ)": 0.64, "rev-vdW-DF2": 0.58, "RPBE": 0.56, "ωB97M-V": 0.67}, "agreement": "The slab's 4 methods with dispersion span 0.09 eV, or 15% of r²SCAN+rVV10's value.", "zero_point_term_to_add_eV": {"r²SCAN+rVV10": -0.01}}, {"quantity": "adsorption energy", "definition": "The energy of the adsorbed complex less that of the reactants apart. It's negative where the gas binds, before it reacts. Only places near the reacting sites were searched.", "eV": {"r²SCAN+rVV10": -0.88, "HSE06-D3(BJ)": -0.96, "rev-vdW-DF2": -0.78, "RPBE": -0.05, "ωB97M-V": -0.92}, "agreement": "The slab's 4 methods with dispersion agree on the sign, and span 0.18 eV, or 20% of r²SCAN+rVV10's value. RPBE, without dispersion, has the same sign as r²SCAN+rVV10.", "zero_point_term_to_add_eV": {"r²SCAN+rVV10": 0.06}}, {"quantity": "reaction energy", "definition": "The energy of the products apart less that of the reactants apart. It's negative where the step releases energy. The surface after was relaxed from this path's end, and may not be in its lowest form.", "eV": {"r²SCAN+rVV10": -0.16, "HSE06-D3(BJ)": -0.17, "rev-vdW-DF2": -0.12, "RPBE": -0.04, "ωB97M-V": -0.17}, "agreement": "The slab's 4 methods with dispersion agree on the sign, and span 0.05 eV, or 31% of r²SCAN+rVV10's value. RPBE, without dispersion, has the same sign as r²SCAN+rVV10.", "zero_point_term_to_add_eV": {"r²SCAN+rVV10": 0.0}}, {"quantity": "reaction energy before anything leaves", "definition": "The energy of the path's end less that of the reactants apart.", "eV": {"r²SCAN+rVV10": -0.57, "HSE06-D3(BJ)": -0.62, "rev-vdW-DF2": -0.44, "RPBE": 0.23, "ωB97M-V": -0.59}, "agreement": "The slab's 4 methods with dispersion agree on the sign, and span 0.18 eV, or 32% of r²SCAN+rVV10's value. RPBE, without dispersion, has the opposite sign to r²SCAN+rVV10.", "zero_point_term_to_add_eV": {"r²SCAN+rVV10": 0.04}}, {"quantity": "desorption energy of what leaves", "definition": "The energy of the products apart less that of the path's end. It includes the surface's relaxation afterwards, and no barrier to it was searched for.", "eV": {"r²SCAN+rVV10": 0.41, "HSE06-D3(BJ)": 0.44, "rev-vdW-DF2": 0.33, "RPBE": -0.27, "ωB97M-V": 0.42}, "agreement": "The slab's 4 methods with dispersion agree on the sign, and span 0.11 eV, or 27% of r²SCAN+rVV10's value. RPBE, without dispersion, has the opposite sign to r²SCAN+rVV10.", "zero_point_term_to_add_eV": {"r²SCAN+rVV10": -0.04}}, {"quantity": "energy of the deepest bound state that a separate search found", "definition": "From the reactants apart. The potential proposed it, and DFT relaxed it. The way into it wasn't calculated. In it the exchange is done, and the molecule that is to leave is still adsorbed. It has the bonds Al84–Cl106 2.10, Al89–F101 1.91, F101–Si104 1.68, Si104–H105 1.48, Si104–C107 1.84 and Si104–C111 1.84 Å.", "eV": {"r²SCAN+rVV10": -1.27, "HSE06-D3(BJ)": -1.33, "rev-vdW-DF2": -1.12, "RPBE": -0.46, "ωB97M-V": -1.3}, "agreement": "The slab's 4 methods with dispersion agree on the sign, and span 0.21 eV, or 17% of r²SCAN+rVV10's value. RPBE, without dispersion, has the same sign as r²SCAN+rVV10."}, {"quantity": "rise from that state", "definition": "The energy of the leaving gas and the surface after the step, less that state's. It is the leaving molecule's desorption (with any later settling of the surface), after the exchange, from the most strongly bound state that a separate search found. It matters only if the molecule reaches that state. The other values count from the path's own states.", "eV": {"r²SCAN+rVV10": 1.11, "HSE06-D3(BJ)": 1.16, "rev-vdW-DF2": 1.01, "RPBE": 0.42, "ωB97M-V": 1.13}, "agreement": "The slab's 4 methods with dispersion span 0.15 eV, or 14% of r²SCAN+rVV10's value."}], "rate_constants": {"about": "log₁₀ of rates in s⁻¹ over one saddle at one site, by harmonic transition-state theory. Each takes its method's energies, and r²SCAN+rVV10's quantum vibrations of the atoms that the zero-point terms cover, with those under 50 cm⁻¹ raised to that. The spread is that of the methods with dispersion. It isn't the whole error, since tunnelling, other paths, anharmonic motion and the other atoms' entropy are left out. None is given where a barrier is too low for the theory, or from a molecule that the method binds by under 3kT. They haven't been checked against measurements, and aren't rates of growth or etching.", "tables": [{"of": "From the gas over the saddle. It's for a free site and an ideal gas at 1 Torr, and holds while adsorbed molecules mostly desorb again. None is given where they would mostly fill the site.", "rates": [{"celsius": 150, "log10_per_second": {"r²SCAN+rVV10": -1.4, "HSE06-D3(BJ)": -1.1, "rev-vdW-DF2": -2.4, "RPBE": -10.2, "ωB97M-V": -1.7}, "spread_in_decades": 1.3}, {"celsius": 250, "log10_per_second": {"r²SCAN+rVV10": -1.1, "HSE06-D3(BJ)": -0.9, "rev-vdW-DF2": -1.9, "RPBE": -8.2, "ωB97M-V": -1.3}, "spread_in_decades": 1.0}, {"celsius": 350, "log10_per_second": {"r²SCAN+rVV10": -0.9, "HSE06-D3(BJ)": -0.7, "rev-vdW-DF2": -1.6, "RPBE": -6.9, "ωB97M-V": -1.1}, "spread_in_decades": 0.9}]}, {"of": "From the adsorbed complex over the saddle. The molecule can desorb instead, so this doesn't rank gases by how readily they react.", "rates": [{"celsius": 150, "log10_per_second": {"r²SCAN+rVV10": 1.5, "HSE06-D3(BJ)": 0.9, "rev-vdW-DF2": 1.8, "RPBE": null, "ωB97M-V": 0.9}, "spread_in_decades": 0.9}, {"celsius": 250, "log10_per_second": {"r²SCAN+rVV10": 3.6, "HSE06-D3(BJ)": 3.1, "rev-vdW-DF2": 3.8, "RPBE": null, "ωB97M-V": 3.0}, "spread_in_decades": 0.8}, {"celsius": 350, "log10_per_second": {"r²SCAN+rVV10": 5.0, "HSE06-D3(BJ)": 4.6, "rev-vdW-DF2": 5.2, "RPBE": null, "ωB97M-V": 4.5}, "spread_in_decades": 0.7}]}, {"of": "Backwards from the path's end over the saddle. The molecule can desorb instead, so this doesn't rank gases by how readily they react.", "rates": [{"celsius": 150, "log10_per_second": {"r²SCAN+rVV10": 4.8, "HSE06-D3(BJ)": 4.6, "rev-vdW-DF2": 5.3, "RPBE": null, "ωB97M-V": 4.3}, "spread_in_decades": 1.0}, {"celsius": 250, "log10_per_second": {"r²SCAN+rVV10": 6.2, "HSE06-D3(BJ)": 6.0, "rev-vdW-DF2": 6.6, "RPBE": null, "ωB97M-V": 5.8}, "spread_in_decades": 0.8}, {"celsius": 350, "log10_per_second": {"r²SCAN+rVV10": 7.2, "HSE06-D3(BJ)": 7.0, "rev-vdW-DF2": 7.5, "RPBE": null, "ωB97M-V": 6.8}, "spread_in_decades": 0.7}]}]}, "states": {"about": "All of these are r²SCAN+rVV10's, unless a key names another method. An atom's number is its place in the cell, and a bonded neighbour is any atom within about 1.3 times the sum of the covalent radii, which at a saddle can be a mere contact. Energies count from the surface before the step, with any arriving gas far away. An imaginary wavenumber is from DFT's curvature along a direction that the optimiser's model gave, so its size is a lower limit. A slab's gap and edges are those of the whole thin slab at its k-points, surface states and underside included, so they aren't the material's own. Where a molecule has no bound empty level, its LUMO is a state of its box. The dipole is the whole cell's, and is positive where its positive end is on top.", "in_order": [{"state": "the surface before the step", "is": "a minimum", "lengths_Å": {"F101–Al84": 1.64}, "bonded_neighbours_Å": {"Al84": "F101 1.64, F100 1.75, O86 1.78, O87 1.80", "F101": "Al84 1.64"}, "bader_charges_e": {"Al84": 2.6, "F101": -0.87}, "gap_eV": {"r²SCAN+rVV10": 4.63, "HSE06-D3(BJ)": 5.66}, "band_edges_from_the_vacuum_eV": {"r²SCAN+rVV10": {"highest_filled": -8.27, "lowest_empty": -3.63}, "HSE06-D3(BJ)": {"highest_filled": -9.13, "lowest_empty": -3.47}}, "dipole_e_Å": -1.2}, {"state": "the arriving gas", "is": "a molecule of SiC₂H₇Cl", "lengths_Å": {"Si104–Cl106": 2.07}, "bonded_neighbours_Å": {"Si104": "H105 1.48, C107 1.86, C111 1.86, Cl106 2.07", "Cl106": "Si104 2.07"}, "bader_charges_e": {"Si104": 2.92, "Cl106": -0.8}, "homo_lumo_gap_eV": {"r²SCAN+rVV10": 7.35, "HSE06-D3(BJ)": 7.63}}, {"state": "the adsorbed complex", "is": "a minimum off the path, the lowest that was found with the gas whole, which may lie at another site", "energy_eV": -0.88, "lengths_Å": {"Si104–Cl106": 2.21, "Cl106–Al89": 2.44, "Si104–F101": 2.46}, "bonded_neighbours_Å": {"Al89": "O90 1.83, O81 1.86, O78 1.88, O56 2.05, F71 1.84, Cl106 2.44", "F101": "Al84 1.68", "Si104": "H105 1.47, C111 1.84, C107 1.84, Cl106 2.21", "Cl106": "Si104 2.21, Al89 2.44"}, "bader_charges_e": {"Al89": 2.6, "F101": -0.88, "Si104": 2.9, "Cl106": -0.8, "sum over the atoms from the gas": 0.05}, "gap_eV": {"r²SCAN+rVV10": 4.64, "HSE06-D3(BJ)": 5.68}, "dipole_e_Å": -0.71, "other_bonds_since_the_reactants": "Al89–Cl106 formed, and Al63–F100 parted"}, {"state": "the path's start", "is": "a minimum", "energy_eV": -0.5, "lengths_Å": {"Cl106–Al84": 3.01, "Si104–F101": 3.25, "Si104–Cl106": 2.1, "F101–Al84": 1.65}}, {"state": "the saddle", "is": "a saddle", "energy_eV": 0.05, "lengths_Å": {"Cl106–Al84": 2.23, "Si104–F101": 1.91, "Si104–Cl106": 2.47, "F101–Al84": 1.82}, "angles_deg": {"Si104–Cl106–Al84": 86, "F101–Al84–Cl106": 81, "Cl106–Si104–F101": 73, "Al84–F101–Si104": 119}, "imaginary_wavenumber_per_cm": 140, "bonded_neighbours_Å": {"Al84": "F100 1.78, F101 1.82, O87 1.82, O86 1.82, Cl106 2.23", "F101": "Al84 1.82, Si104 1.91", "Si104": "H105 1.49, C107 1.85, C111 1.87, F101 1.91, Cl106 2.47", "Cl106": "Al84 2.23, Si104 2.47"}, "bader_charges_e": {"Al84": 2.59, "F101": -0.91, "Si104": 2.92, "Cl106": -0.78}, "gap_eV": {"r²SCAN+rVV10": 4.36, "HSE06-D3(BJ)": 5.14}, "dipole_e_Å": -0.9, "other_bonds_since_the_reactants": "Al75–F100 formed, and Al63–F100 parted"}, {"state": "the path's end", "is": "a minimum", "energy_eV": -0.57, "lengths_Å": {"Cl106–Al84": 2.13, "Si104–F101": 1.69, "Si104–Cl106": 3.58, "F101–Al84": 2.01}, "bonded_neighbours_Å": {"Al84": "F100 1.79, F101 2.01, O86 1.82, O87 1.83, Cl106 2.13", "F101": "Si104 1.69, Al84 2.01", "Si104": "H105 1.47, F101 1.69, C107 1.84, C111 1.86", "Cl106": "Al84 2.13"}, "bader_charges_e": {"Al84": 2.58, "F101": -0.91, "Si104": 3.0, "Cl106": -0.82}, "gap_eV": {"r²SCAN+rVV10": 4.27, "HSE06-D3(BJ)": 5.12}, "dipole_e_Å": -0.87, "other_bonds_since_the_reactants": "Al75–F100 formed, and Al63–F100 parted"}, {"state": "the surface after the step", "is": "a minimum", "lengths_Å": {"Cl106–Al84": 2.08}, "bonded_neighbours_Å": {"Al84": "F100 1.75, O86 1.78, O87 1.80, Cl106 2.08", "Cl106": "Al84 2.08"}, "bader_charges_e": {"Al84": 2.56, "Cl106": -0.82}, "gap_eV": {"r²SCAN+rVV10": 4.64, "HSE06-D3(BJ)": 5.67}, "band_edges_from_the_vacuum_eV": {"r²SCAN+rVV10": {"highest_filled": -8.23, "lowest_empty": -3.6}, "HSE06-D3(BJ)": {"highest_filled": -9.09, "lowest_empty": -3.42}}, "dipole_e_Å": -1.18}, {"state": "the leaving gas", "is": "a molecule of SiC₂H₇F", "lengths_Å": {"Si104–F101": 1.61}, "bonded_neighbours_Å": {"F101": "Si104 1.61", "Si104": "H105 1.49, F101 1.61, C111 1.85, C107 1.85"}, "bader_charges_e": {"F101": -0.88, "Si104": 3.03}, "homo_lumo_gap_eV": {"r²SCAN+rVV10": 7.65, "HSE06-D3(BJ)": 7.99}}]}, "structures": {"about": "Positions in Å of the reacting groups and the atoms that hold them, with the vacuum along +z. The minima and saddles are r²SCAN+rVV10's. The slab is periodic in its plane, so two bonded atoms may be printed a cell apart.", "the path's start": "Al84 7.90 0.14 15.75; O86 7.73 1.91 15.77; O87 6.61 -0.65 14.77; F100 9.41 0.31 14.83; F101 8.39 -0.76 17.03; Si104 5.84 -1.10 19.01; H105 4.55 -1.12 19.74; Cl106 5.61 0.50 17.67; C107 7.25 -0.70 20.14; H108 8.18 -0.61 19.57; H109 7.08 0.24 20.67; H110 7.37 -1.49 20.89; C111 6.08 -2.68 18.07; H112 6.00 -3.53 18.75; H113 5.32 -2.78 17.29; H114 7.07 -2.69 17.61", "the saddle": "Al84 7.60 0.09 16.10; O86 7.50 1.86 15.66; O87 6.54 -0.63 14.82; F100 9.35 0.45 16.00; F101 7.97 -1.55 16.81; Si104 7.58 -1.88 18.64; H105 6.76 -1.61 19.85; Cl106 6.56 0.29 18.06; C107 9.35 -1.62 19.11; H108 10.03 -2.11 18.41; H109 9.59 -0.56 19.13; H110 9.53 -2.02 20.12; C111 7.01 -3.59 18.15; H112 6.67 -4.14 19.03; H113 6.18 -3.53 17.45; H114 7.84 -4.15 17.70", "the path's end": "Al84 7.47 0.17 16.22; O86 7.48 1.89 15.63; O87 6.56 -0.63 14.84; F100 9.24 0.46 16.21; F101 8.04 -1.66 16.84; Si104 8.47 -2.42 18.28; H105 7.95 -1.52 19.33; Cl106 6.26 0.38 17.95; C107 10.31 -2.49 18.31; H108 10.71 -3.28 17.67; H109 10.73 -1.54 18.00; H110 10.65 -2.68 19.33; C111 7.56 -4.03 18.26; H112 7.23 -4.30 19.27; H113 6.65 -3.94 17.66; H114 8.17 -4.86 17.90", "the deeper bound state": "Al84 7.75 0.12 15.91; O86 7.60 1.89 15.75; O87 6.57 -0.64 14.78; Al89 7.72 5.79 15.31; F100 9.41 0.21 15.48; F101 7.33 5.98 17.17; Si104 6.34 5.57 18.47; H105 7.00 6.28 19.58; Cl106 7.51 -0.74 17.81; C107 6.48 3.74 18.62; H108 6.01 3.23 17.78; H109 7.52 3.41 18.68; H110 5.97 3.40 19.53; C111 4.67 6.23 18.06; H112 4.74 7.26 17.71; H113 4.17 5.63 17.30; H114 4.04 6.22 18.96"}, "notes_on_the_results": {"doubts": ["In the adsorbed complex, from which the barrier counts, the gas is bonded to Al89 and not to the reacting site. It binds there by 0.88 eV in r²SCAN+rVV10, so much of that value may be its release, and not the reaction's own barrier."]}, "run_times": ["search for a molecule's low forms with the learned potential OrbMol-v2, 2 runs (11 atoms): 16 s each on 8 vCPUs (AMD EPYC).", "search for the step's paths with the learned potential PET-MAD and D3(BJ) (114 atoms): 4,519 s on 16 vCPUs (AMD EPYC).", "r²SCAN+rVV10 relaxation, with the learned potential PET-MAD choosing the steps, 13 runs (103 to 114 atoms): 36 to 114 s each on 16 vCPUs (AMD EPYC, Intel Xeon, Intel Xeon 6975P-C).", "r²SCAN+rVV10 single point, with a search for lower electronic states, 16 runs (103 to 114 atoms): 40 to 85 s each on 16 vCPUs (AMD EPYC, Intel Xeon).", "r²SCAN+rVV10 relaxation of a molecule in the DFT code, with the learned potential PET-MAD choosing the steps, 3 runs (11 atoms): 23 to 49 s each on 8 vCPUs (AMD EPYC, Intel Xeon).", "r²SCAN+rVV10 single point of a molecule in the DFT code, with a search for lower electronic states, 5 runs (11 atoms): 29 to 47 s each on 8 vCPUs (AMD EPYC, Intel Xeon).", "r²SCAN+rVV10 search for saddles and their ends in the DFT code, with the learned potential PET-MAD choosing the steps (114 atoms): 571 s on 16 vCPUs (AMD EPYC).", "rev-vdW-DF2 single point of a molecule in the DFT code, with a search for lower electronic states, 4 runs (11 atoms): 20 to 39 s each on 8 vCPUs (AMD EPYC, Intel Xeon).", "RPBE single point of a molecule in the DFT code, with a search for lower electronic states, 4 runs (11 atoms): 12 to 19 s each on 8 vCPUs (AMD EPYC, Intel Xeon).", "HSE06-D3(BJ) single point of a molecule in the DFT code, with a search for lower electronic states, 4 runs (11 atoms): 26 to 48 s each on 8 vCPUs (AMD EPYC, Intel Xeon).", "ωB97M-V single point of a molecule in the DFT code, with a search for lower electronic states, 2 runs (11 atoms): 90 to 142 s each on 8 vCPUs (AMD EPYC, Intel Xeon).", "rev-vdW-DF2 single point, with a search for lower electronic states, 4 runs (103 to 114 atoms): 38 to 57 s each on 16 vCPUs (AMD EPYC).", "RPBE single point, with a search for lower electronic states, 4 runs (103 to 114 atoms): 21 to 41 s each on 16 vCPUs (AMD EPYC, Intel Xeon).", "HSE06-D3(BJ) single point, with a search for lower electronic states, 3 runs (103 atoms): 11 to 14 s each on one H200.", "ωB97M-V single point, with a search for lower electronic states, 3 runs (103 atoms): 21 to 22 s each on one H200.", "rev-vdW-DF2 single points on 4 structures in the DFT code, with a search for lower electronic states (114 atoms): 275 s on 16 vCPUs (Intel Xeon).", "RPBE single points on 4 structures in the DFT code, with a search for lower electronic states (114 atoms): 181 s on 16 vCPUs (AMD EPYC 9755).", "HSE06-D3(BJ) single points on 4 structures in the DFT code, with a search for lower electronic states (114 atoms): 756 s on 16 vCPUs (Intel Xeon).", "ωB97M-V single points on 4 structures in the DFT code, with a search for lower electronic states (114 atoms): 3,523 s on 16 vCPUs (Intel Xeon).", "r²SCAN+rVV10 force constants by finite differences in the DFT code, 5 runs (103 to 114 atoms): 274 to 2,271 s each on 16 vCPUs (AMD EPYC, AMD EPYC 9755, Intel Xeon).", "r²SCAN+rVV10 force constants by finite differences in the DFT code, 2 runs (11 atoms): 246 to 497 s each on 8 vCPUs (AMD EPYC, Intel Xeon).", "search for bound states with the learned potential PET-MAD and D3(BJ) (114 atoms): 342 s on 16 vCPUs (Intel Xeon).", "HSE06-D3(BJ) single point, with a search for lower electronic states (114 atoms): 15 s on one H100.", "ωB97M-V single point, with a search for lower electronic states (114 atoms): 30 s on one H100.", "search for low forms with the learned potential PET-MAD and D3(BJ) (103 atoms): 1,075 s on 16 vCPUs (AMD EPYC).", "r²SCAN+rVV10 relaxation of a molecule in the DFT code, with the learned potential OrbMol-v2 choosing the steps, 2 runs (11 atoms): 19 to 21 s each on 16 vCPUs (AMD EPYC).", "a run of the DFT code that needed more memory, 2 runs (11 atoms): 24 to 42 s each on 8 vCPUs (AMD EPYC).", "ωB97M-V single point of a molecule in the DFT code, with a search for lower electronic states (11 atoms): 19 s on one H100.", "ωB97M-V single point of a molecule in the DFT code, with a search for lower electronic states (11 atoms): 17 s on one H200."]}